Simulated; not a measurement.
{"formula": "Ge2SeS3", "space_group": "Cm", "property": "Seebeck coefficient against doping and temperature", "of": {"carriers": "holes"}, "method": {"name": "Boltzmann equation at a constant relaxation time, on HSE06's bands with spin–orbit coupling, as our own script fitted them to its levels and r²SCAN's", "program": "The DFT code and BoltzTraP2 26.3.1"}, "notes": ["BoltzTraP2 interpolated the bands from 333 k-points that symmetry leaves distinct, and misses further points near the edges by about 1 meV.", "Each mass is that of one parabolic band with as many holes and the same conductivity or Seebeck coefficient.", "The values without an axis are for grains of all orientations side by side. In so low a symmetry the axes are the conductivity's principal ones, which are found anew at each doping and temperature.", "While one sign of carrier conducts, the coefficient depends on how the relaxation time changes with energy, and not on its length. The second set of values has scattering in proportion to the density of states, which in doped crystals missed measurements by more, nearly always falling short, and sometimes had the wrong sign.", "Doping only moves the Fermi level in the static crystal's bands, which is crude at 10²¹ per cm³. Phonon drag and polarons are left out, and whether the crystal can be so doped or so heated isn't calculated.", "The remaining notes are on the crystal's structure and ground state.", "The gap in r²SCAN+rVV10 is typically 20 to 30% too narrow, by our tests."], "caution": "Some of these results are doubtful; see the notes after them.", "structure": {"cell": {"a": 10.684, "b": 5.924, "c": 6.087, "beta": 123.72}, "sites": [["Ge", "4b", 0, 0.2481, 0], ["Se", "2a", 0.367, 0, 0.6424], ["S", "2a", 0.1325, 0, 0.9321], ["S", "2a", 0.6237, 0, 0.3258], ["S", "2a", 0.8732, 0, 0.0813]], "relaxed_in": "r²SCAN+rVV10", "starting_structure": "a calculated one from the Open Quantum Materials Database"}, "values": {"net_doping_per_cm3": [1e+18, 1e+19, 1e+20, 1e+21], "seebeck_coefficient_microvolt_per_K": {"300 K": [666, 468, 276, 111], "600 K": [752, 553, 356, 165], "900 K": [786, 588, 390, 192]}, "seebeck_coefficient_with_scattering_by_density_of_states_microvolt_per_K": {"300 K": [586, 389, 203, 68], "600 K": [693, 495, 299, 122], "900 K": [745, 546, 349, 159]}, "seebeck_coefficient_by_axis_microvolt_per_K": {"best conducting": {"300 K": [666, 468, 275, 108], "600 K": [749, 550, 353, 162], "900 K": [783, 585, 387, 189]}, "second": {"300 K": [674, 476, 284, 116], "600 K": [757, 559, 361, 168], "900 K": [787, 589, 390, 191]}, "third": {"300 K": [653, 455, 264, 109], "600 K": [748, 550, 353, 165], "900 K": [792, 594, 396, 202]}}, "conductivity_over_relaxation_time_1e18_per_ohm_m_s": {"300 K": [0.014, 0.14, 1.4, 12], "600 K": [0.012, 0.12, 1.1, 11], "900 K": [0.0095, 0.095, 0.94, 8.7]}, "conductivity_over_relaxation_time_by_axis_1e18_per_ohm_m_s": {"best conducting": {"300 K": [0.02, 0.2, 2.0, 18], "600 K": [0.016, 0.16, 1.6, 15], "900 K": [0.013, 0.13, 1.3, 12]}, "second": {"300 K": [0.014, 0.14, 1.4, 13], "600 K": [0.012, 0.12, 1.2, 11], "900 K": [0.01, 0.1, 1.0, 9.3]}, "third": {"300 K": [0.0077, 0.077, 0.75, 6.3], "600 K": [0.0061, 0.061, 0.6, 5.5], "900 K": [0.005, 0.05, 0.5, 4.6]}}, "fermi_level_below_the_valence_band_top_eV": {"300 K": [-0.13, -0.07, -0.01, 0.09], "600 K": [-0.33, -0.21, -0.08, 0.06], "900 K": [-0.54, -0.36, -0.18, 0.01]}, "conductivity_mass_in_electron_masses": {"300 K": [2.1, 2.1, 2.1, 2.3], "600 K": [2.4, 2.4, 2.5, 2.7], "900 K": [3.0, 3.0, 3.0, 3.3]}, "seebeck_mass_in_electron_masses": {"300 K": [3.8, 3.8, 3.9, 4.1], "600 K": [3.7, 3.7, 3.7, 3.5], "900 K": [3.2, 3.2, 3.2, 3.0]}, "highest_power_factor_over_relaxation_time_1e10_W_per_m_K2_s": {"300 K": 16, "600 K": 29, "900 K": 32}, "doping_at_that_power_factor_per_cm3": {"300 K": 6e+20, "600 K": 9e+20, "900 K": 1e+21}, "seebeck_coefficient_at_that_power_factor_microvolt_per_K": {"300 K": 140, "600 K": 174, "900 K": 192}, "gap_of_these_bands_eV": 2.66}, "ground_state": {"method": "r²SCAN+rVV10", "program": "dft", "energy_above_hull_meV_per_atom": 42, "magnetic_order": "none"}, "notes_on_the_results": {"notes": ["The bands are r²SCAN's, corrected by a fit to HSE06's own levels at 61 k-points. Near the edges the fit misses a point that is left out of it by about 2 meV, on average.", "The bands have a gap of 2.66 eV, against a gap of 1.89 eV in r²SCAN with spin–orbit coupling.", "Within 0.3 eV of their top, the valence bands have maxima at a point near k = (0.62, 0, −0.64) (2 valleys), at Γ (one valley, 0.04 eV lower) and at Γ (one valley, 0.29 eV lower). Here k is in the reciprocal axes of the conventional cell. Valleys with a barrier of under 15 meV between them count as one.", "The highest power factor is sought among the dopings of 10¹⁷ to 10²¹ per cm³ that give the coefficient the carriers' own sign, and leave the Fermi level within 0.5 eV of the gap. At 900 K it is still rising at one of those limits."], "on_the_method": {"known_error": "In our only tests with gaps over 1 eV in r²SCAN, on three oxides and TiCoSb, whose gaps reach 2.2 eV, it fell short of all 14 measured coefficients, typically by a third."}}, "run_times": {"this_property": ["r²SCAN single point, 2 runs (6 atoms): 11 s (60 k-points) and 15 s (240 k-points) on 4 vCPUs (AMD EPYC).", "r²SCAN single point with band energies, 3 runs (6 atoms, 60 k-points): from 10 s (bands at 21 k-points) to 18 s (bands at 117 k-points) on 4 vCPUs (AMD EPYC), summing to 38 s.", "r²SCAN+SOC single point with band energies, 4 runs (6 atoms, 60 k-points): from 12 s (bands at 45 k-points) to 32 s (bands at 212 k-points) on 16 vCPUs (AMD EPYC), summing to 82 s.", "r²SCAN+SOC single point with band energies, 2 runs (6 atoms, 60 k-points): 21 s (bands at 7 k-points) and 23 s (bands at 13 k-points) on 4 vCPUs (AMD EPYC).", "Gaussian-process model of a hybrid's correction to the bands, 3 runs: 1 to 2 s each on 4 vCPUs (AMD EPYC), summing to 4 s.", "HSE06+SOC single point with band energies, 2 runs (6 atoms, 36 k-points, light settings): 2.5 min (bands at 20 k-points) and 2.9 min (bands at 28 k-points) on 16 vCPUs (AMD EPYC).", "BoltzTraP2, band interpolation and Boltzmann transport (6 atoms, 12 bands, 333 irreducible k-points): 6 s on 4 vCPUs (AMD EPYC).", "BoltzTraP2, band interpolation and search for valleys (6 atoms, 12 bands, 333 irreducible k-points): 3 s on 4 vCPUs (AMD EPYC).", "Together these used 1.9 vCPU-hours."]}}